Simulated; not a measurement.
{"formula": "MgCu2", "space_group": "Fd-3m", "property": "sound speeds, the Debye temperature, and rough estimates of the thermal conductivity", "method": {"name": "Christoffel's equation for sound, starting from the crystal as relaxed in r²SCAN+D3", "program": "dft", "run_in": "r²SCAN+D3", "by_quantity": ["Debye temperature, longitudinal speed of sound, transverse speed of sound: r²SCAN+D3, from the elastic constants"], "in_general": "The elastic constants, from strained cells in the ground state's own method, give the speeds and the Debye temperature. Cahill's model gives the conductivity of a glass, and Slack's formula a rough one for the crystal, with no scattering calculated and the anharmonicity guessed from Poisson's ratio. In our test on 51 measured crystals, with r²SCAN's elastic constants, Slack's was typically off by a factor of 2.6, either way. The ground state's own program gives the stresses. Our own scripts fit the elastic constants to them, and apply the published formulas.", "as_run": ["The strained cells have a Gaussian smearing of 0.1 eV, on a k-mesh whose supercell is about 100 Å across."]}, "structure": {"origin_choice": 2, "cell": {"a": 6.9}, "sites": [["Mg", "8a", 0.125, 0.125, 0.125], ["Cu", "16d", 0.5, 0.5, 0.5]], "relaxed_in": "r²SCAN+D3", "starting_structure": "a measured one from the Crystallography Open Database"}, "values": {"longitudinal_sound_speed_of_a_polycrystal_in_km/s": 5.27, "shear_sound_speed_of_a_polycrystal_in_km/s": 2.69, "Debye_mean_of_the_sound_speeds_in_km/s": 3.01, "highest_sound_speed_in_any_direction_in_km/s": 5.44, "lowest_sound_speed_in_any_direction_in_km/s": 2.37, "acoustic_impedance_of_a_polycrystal_in_MRayl": 32.3, "Debye_temperature_from_the_elastic_constants_in_K": 374, "least_lattice_thermal_conductivity_at_300_K_by_Cahill's_model_in_W/(m_K)": 0.92, "lattice_thermal_conductivity_at_300_K_by_Slack's_formula_in_W/(m_K)": null}, "notes_on_the_results": {"notes": ["Sound, from the elastic constants by the DFT code's r²SCAN+D3: in a polycrystal 5.27 km/s lengthwise and 2.69 in shear, from a bulk modulus of 111 GPa, a shear modulus of 44.4 GPa and a density of 6.12 g/cm³. Its acoustic impedance is 32.3 MRayl.", "The three waves' speeds in km/s are 5.06, 2.93 and 2.93 along a. Over all directions they range from 2.37 to 5.44.", "Debye temperature: 374 K, from a mean speed of 3.01 km/s, which is over the single crystal's directions and weights the slowest waves most.", "Cahill's model gives 0.92 W/(m K) at 300 K for the conductivity that its lattice would have as a glass, which is roughly the least that it could have.", "In r²SCAN+D3 it is a metal, whose electrons carry and scatter heat, so Slack's estimate is left out.", "The strained cells have a Gaussian smearing of 0.1 eV, on a k-mesh whose supercell is about 100 Å across. A Gaussian smearing of 0.1 eV, as here, can hide a softness that comes from flat bands at the Fermi level, and this calculation tests neither that width nor its k-mesh."]}, "run_times": {"this_calculation": ["r²SCAN+D3 relaxation in a fixed cell for the elastic constants, 2 runs (6 atoms, 21×21×21 k-mesh): 2.2 min (2 steps) and 4.0 min (3 steps) on 16 vCPUs (Intel Xeon)."]}}